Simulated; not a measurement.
{"formula": "PaOI2", "space_group": "R3m", "property": "refractive index and optical absorption", "method": {"name": "r²SCAN+rVV10 by independent particles, moved to HSE06's gap, without excitons, local fields, phonons or spin–orbit coupling", "program": "dft"}, "notes": ["Coordinates of k are in the reciprocal axes of the conventional cell.", "The remaining notes are on the crystal's structure and ground state.", "Few compounds of Pa have been made, so a missing competing phase is likelier than usual.", "A partly filled 5f shell has several states in r²SCAN, and a calculation can end in one that is up to 0.1 eV per atom above the lowest, with another gap and another ranking of the magnetic orders.", "r²SCAN puts the filled 5f levels of protactinium too high and the empty ones too low, so the real gap may be much wider than r²SCAN's, as it was by 1.5 to 2 eV in our tests of three dioxides.", "r²SCAN+rVV10 can choose the wrong magnetic order, or give one to a crystal that really has none."], "caution": "Some of these results are doubtful; see the notes after them.", "structure": {"cell": {"a": 3.899, "c": 24.705}, "sites": [["Pa", "3a", 0, 0, 0], ["O", "3a", 0, 0, 0.3333], ["I", "3a", 0, 0, 0.5705], ["I", "3a", 0, 0, 0.7628]], "relaxed_in": "r²SCAN+rVV10", "starting_structure": "a calculated one from the Alexandria database"}, "values": {"refractive_index_at_589_nm": null, "onset_of_direct_absorption_at_1_per_μm_eV": null}, "ground_state": {"method": "r²SCAN+rVV10", "program": "dft", "energy_above_hull_meV_per_atom": 0, "magnetic_order": "ferromagnetic", "kind_of_order_is_decided_in_this_method": false}, "notes_on_the_results": {"notes": ["The unshifted direct gap is under 0.15 eV. The dipoles grow as one over that gap, and a shift doesn't shrink them, so the absorption near the edge can be far too high. So none of the figures in these notes is given as a value.", "Optical spectrum by independent particles, in the DFT code with r²SCAN+rVV10, without excitons, local fields, phonons or spin–orbit coupling. Every transition is moved up by 1.77 eV, which makes the least direct gap 1.84 eV, as in HSE06. The band gap in HSE06 is 1.50 eV, and without phonons nothing is absorbed between the two.", "The transition across r²SCAN+rVV10's least direct gap, at a point near k = (0.33, 0.33, 0), is weak: its Kane energy 2|p|²/m is 0.45 eV, as a mean over polarisations (0.67 across c and 0.00 along c). No transition at that point up to 3.0 eV higher has a mean Kane energy of 1 eV. But absorption is strong just above that gap, from transitions at other k-points, so this one doesn't describe the edge, which is given no Kane energy.", "Averaged over polarisations, absorption reaches 1 per μm (10⁴ cm⁻¹) at 1.84 eV, which is 0.35 eV above the band gap of 1.50 eV, and 10 per μm at 1.84 eV. At 589 nm (2.10 eV) it is 25 per μm.", "Some polarisation reaches 1 per μm at 1.84 eV, and at 2.23 eV all of them do, a spread of 0.39 eV. By axis, it is first reached at 1.84 eV across c and 2.23 eV along c.", "Up to 9 eV, the mean ε₂, smoothed by 0.1 eV, has 5 peaks, of which the lowest in energy and the most prominent are 11 at 1.9 eV, 9.9 at 2.7 eV, 4.4 at 5.0 eV and 7.7 at 8.1 eV.", "With the ions held, the mean permittivity is 8.15 in the static limit, for a long-wave index of 2.85 and a birefringence of 0.697. At 589 nm the mean refractive index is 2.73 (2.92 across c and 2.55 along c), with a birefringence of 0.371. That photon's energy lies above the direct gap, so the index there is the real part of a complex one, and can change fast with the wavelength. The mean index doesn't rise from 656 nm to 486, where it is 3.93 and 3.48, so it has no Abbe number.", "Sunlight (AM1.5G) offers 29.1 mA/cm² above the band gap of 1.50 eV, of which a film 500 nm thick on a mirror, with no reflection at its front, absorbs 18.4 by direct transitions. With only the radiative loss of a perfect absorber with that gap, the film's efficiency would be 20.1%.", "The shift exceeds the gap that it corrects, so the strength of the absorption near the edge is uncertain. In a magnet one shift for all transitions is crude, and those within an ion's own shell, which colour many such crystals, are missing. Local fields would lower the index and the absorption most for light polarised perpendicular to its layers. With Pa, spin–orbit coupling could lower the edge by anything from almost nothing to about 1.2 eV, and no value from this spectrum is corrected for that. If p, d or f levels of Pa and I form a band edge, spin–orbit coupling mixes them, which can brighten a weak or forbidden transition, though not one that parity forbids, and can shrink the spread between polarisations. r²SCAN+rVV10 misplaces the f levels of Pa, so the transitions from or to them are unreliable.", "The remaining notes are on the crystal's structure and ground state.", "The ground state's moments on protactinium are the spins alone, without the orbital moments that spin–orbit coupling brings. The real moments on protactinium, and their order, may be quite different, or they may vanish.", "The magnetic order is undecided, since the lowest states are too close to rank with confidence."], "on_the_method": {"known_error": "Our tests don't cover a spectrum that fails its checks."}}, "run_times": {"this_property": ["HSE06 single point with band energies, 2 runs (4 atoms, 81 k-points, bands at 4 k-points, spin-polarised): 63 to 69 s each on 16 vCPUs (AMD EPYC).", "PBEsol+U single point, 2 runs (4 atoms, 32 k-points, spin-polarised): 7 s each on 4 vCPUs (AMD EPYC).", "PBEsol+U search for the lowest filling of the orbitals (4 atoms, 32 k-points, spin-polarised, light settings): 21 s on 4 vCPUs (AMD EPYC).", "r²SCAN+rVV10 single point with independent-particle optics, 2 runs (4 atoms, 400 k-points, spin-polarised): 66 s (1 k-point for the optics, 18 empty bands) and 15 min (33 empty bands, k·p interpolation between the k-points) on 4 vCPUs (Intel Xeon).", "Together these used 1.7 vCPU-hours."]}}